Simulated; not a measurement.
{"fragment": "H", "formula": "H", "covered_by": "H*, 15 in the cell, or 9.8 a nm²", "face": "NbSi₂(10-12)", "about": "Part of a network of reactions for the thermal atomic layer deposition of NbSi2 on itself. The slab was cut from the crystal at rev-vdW-DF2's lattice (a = 4.810, c = 6.607 Å), and is 7.6 Å thick, with its lowest 52% of atoms held and Si outermost. In rev-vdW-DF2 it had the lowest surface energy, by only 1 to 3%, of 24 endings of 6 low-index faces that aren't polar, each in its smallest cell, at chemical potentials midway between those of the film's equilibria with its two neighbouring solids. In rev-vdW-DF2's tests of this slab with Cl, CO and an adatom, a finer k-mesh than the energies' moved an energy of adsorption by up to 0.006 eV (0.5%), a wider cell (where the site was the same) by 0.01 eV (1.0%), and more held layers by 0.03 eV (2.5%), where the percentages are of those energies' mean size.", "method": "Plane-wave PAW DFT in our DFT code. rev-vdW-DF2 made the structures and vibrations, from starts that learned potentials proposed, and r²SCAN+rVV10, optB88-vdW and RPBE are single points on those structures. optB88-vdW is close kin to rev-vdW-DF2, so their agreement shows little. RPBE has no dispersion, so it binds large fragments too weakly, to the slab and to each other. A star marks what is adsorbed. Energies are electronic, with no zero-point energy unless they say so. PET-MAD ran with D3 dispersion. The slab is Nb27Si60, with its lowest 45 atoms held, in a cell of 1.53 nm² by 22.5 Å, with a dipole correction. Its k-mesh is 2×2 shifted for structures and 3×3 shifted for energies, which are extrapolated from a Gaussian smearing of 0.2 eV. Each energy had a search for lower electronic states. rev-vdW-DF2's also tested for a magnet, and the other methods have spin only where it found one. In a bond or a structure the slab's atoms are marked (s) and the layer's (l), and z is from the slab's highest atom under the layer alone. Atoms count as bonded within 1.22 times the sum of their covalent radii plus 0.1 Å, and hollows of different stacking aren't told apart. Wavenumbers are with the slab held still, so by the reduced mass the stretch of a bond to one of its atoms is too low, by up to about half where that atom is much the lighter. The layer is held still too, so the stretch of a heavy atom's bond to one of its light atoms can be several times too low. The layer's copies are spectators, and whatever the equation names is added to them. Every structure has that same count, which stay whole on the slab but are arranged anew, and its energy is taken against the layer alone, as its own search arranged it, which needn't be the lowest way. What is added can squeeze the spectators into the rest of a small cell, which can cost more than on a wide face at this coverage. Only a metal atom that is added, bare or in a complex, may bond to spectators, and not if one of its ligands is their like. Any other bond to one counts as another species, and so as another step. Whether such a layer would form, or last at a process's temperature, isn't tested here.", "the_layer_alone_in_rev-vdW-DF2": {"copies_by_their_bonds": {"H to 1 Nb and 1 Si": 12, "H to 1 Si": 3}}, "known_errors": ["Against 9 binding energies of H, O and small molecules on Ru, Rh and Ir, derived from measurements, the mean absolute error was 0.33 eV (29% of the mean size) in rev-vdW-DF2, 0.49 (43%) in r²SCAN+rVV10, 0.33 (29%) in optB88-vdW and 0.29 (25%) in RPBE. In rev-vdW-DF2, all of them were too strong. RPBE's error is mostly that of NH₃ and two alkanes, which it binds too weakly or not at all. In rev-vdW-DF2, 7 differences between them of over 0.2 eV (0.61 on average) were 25% off, and 100% had the right sign. So rev-vdW-DF2 missed our pass mark (0.2 eV and 25%, with differences under 50% off and 85% right in sign). Trends between faces are barely tested. No measured case had a halogen, a precursor or a large ligand, or was on Mo or a compound.", "That check is of clean faces. Among spectators only two values were checked, water's binding among O on Ru and CO's barrier to burning among O on Rh (with 0.44 of a layer, against the measured 0.5), and the mean absolute error was 0.18 eV (20% of the mean size) in rev-vdW-DF2, 0.33 (37%) in r²SCAN+rVV10, 0.18 (21%) in optB88-vdW and 0.27 (30%) in RPBE. These are too few for a pass.", "A lower arrangement may exist. A fragment that is no step's reactant has seldom had such a start.", "Of 161 random states and tops on covered faces, a search twice as long from another seed found one lower by over 0.1 eV for 29 (18%), by 1.12 eV at most, and only a higher one for 25. It found one for 1 of the 2 that had none.", "In 14 random cases with no spin in the narrower cells, VASP's r²SCAN+rVV10 gave the saddles' heights over their two ends within 0.008 eV of this program's on average (1.0% of their mean size), and 0.04 eV at worst."], "search": "The learned potential PET-MAD relaxed 62 starts, and then 32 changes to the lowest. Some were set aside, as a spectator rose out of contact with the slab (2 starts); it bonded to a spectator (1 start). Another learned potential relaxed the lowest again. DFT relaxed 5 of the proposed structures.", "reaction": "0.5 H2(g) → H*", "its_energy_eV": {"covered": {"rev-vdW-DF2": -0.23, "r²SCAN+rVV10": -0.32, "optB88-vdW": -0.2, "RPBE": -0.1, "range": "0.22 eV, 104% of their mean size (0.12 eV without RPBE)", "signs": "agree"}, "clean": {"rev-vdW-DF2": -0.45, "r²SCAN+rVV10": -0.54, "optB88-vdW": -0.42, "RPBE": -0.32}}, "rise_from_the_clean_face_eV": {"rev-vdW-DF2": 0.22, "r²SCAN+rVV10": 0.22, "optB88-vdW": 0.23, "RPBE": 0.22, "range": "0.01 eV, 4% of their mean size (0.01 eV without RPBE)", "signs": "agree"}, "in_rev-vdW-DF2": {"bonded": "H to 1 Nb and 1 Si", "bonded_on_the_clean_face": "H to 1 Nb and 1 Si", "bonds_to_the_slab_Å": {"H1–Si(s)": [1.61], "H1–Nb(s)": [2.08]}, "bader_charge_e": -0.59, "work_function_eV": {"the_layer_alone": 4.55, "with_it": 4.52}, "wavenumbers_cm-1": "586 865 1493", "to_the_nearest_spectators_Å": ["H1–H(l) 2.43", "H1–H(l) 2.77", "H1–H(l) 3.36"], "structure_Å": "H1 0.00 0.00 0.68; Nb(s) 1.27 0.43 -0.92; Si(s) -1.02 -0.81 -0.28; H(l) 2.42 -0.03 0.48; H(l) -1.03 2.53 0.25; H(l) -3.12 1.20 0.29"}, "run_times": ["a search for a fragment's layers with the learned potential PET-MAD (123 atoms): 2,771 s on 16 vCPUs (AMD EPYC).", "anneals by molecular dynamics, and relaxations with a learned potential, and not DFT (102 atoms): 114 s on one shared H100.", "relaxations with a learned potential, and not DFT, 2 runs (102 to 103 atoms): 1 s each on one shared H100.", "rev-vdW-DF2 relaxation of a slab in our DFT code, 9 runs (102 to 103 atoms): 50 to 115 s each on 16 vCPUs (AMD EPYC, Intel Xeon).", "rev-vdW-DF2 single point on a slab in our DFT code, with a search for lower electronic states, 4 runs (102 to 103 atoms): 26 to 425 s each on 16 vCPUs (AMD EPYC, Intel Xeon).", "a search for a fragment's poses with the learned potential PET-MAD (88 atoms): 64 s on 16 vCPUs (AMD EPYC).", "a search for a fragment's poses among spectators with the learned potential PET-MAD (103 atoms): 243 s on 16 vCPUs (AMD EPYC).", "r²SCAN+rVV10 single point on a slab in our DFT code, with a search for lower electronic states, 2 runs (102 to 103 atoms): 134 to 242 s each on 16 vCPUs (AMD EPYC, Intel Xeon).", "optB88-vdW single point on a slab in our DFT code, with a search for lower electronic states, 2 runs (102 to 103 atoms): 36 to 76 s each on 16 vCPUs (AMD EPYC, Intel Xeon).", "RPBE single point on a slab in our DFT code, with a search for lower electronic states, 2 runs (102 to 103 atoms): 32 to 37 s each on 16 vCPUs (AMD EPYC).", "rev-vdW-DF2 force constants of an adsorbate by finite differences in our DFT code (103 atoms): 71 s on 16 vCPUs (AMD EPYC)."]}